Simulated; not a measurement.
{"material": "amorphous Zr₂Al₂O₇", "defect": "Rh in place of Al", "method": "These results are calculated by density functional theory, in the hybrid HSE06 unless a key names another functional. The film is modelled by 6 periodic cells, with no surface, which were chosen from 8 for a low energy and a wide gap. First the learned potential PET-MAD-S 1.6 quenched them from the melt at about 60 K/ps, with springs to keep hot anions from pairing. r²SCAN then aged each by keeping whichever of over 100 local disturbances lowered it, and r²SCAN+rVV10 relaxed it to zero stress. Plain r²SCAN then relaxed its atoms once more. Each site is a random Al atom of a cell. The film only relaxes about the defect, and isn't melted or annealed with it, so an impurity that was there during growth may be bonded otherwise. Our plane-wave PAW DFT code relaxed each charge at fixed volume and spin, first in r²SCAN (500 eV) from distorted starts and from the neighbouring charges' structures, and then in HSE06 (450 eV) from the best of those, at Γ. Spin–orbit coupling and zero-point motion are left out. Charged cells have Kumagai and Oba's correction, and vertical levels that of Gake et al., both in our own code, with the film's dielectric constants from perturbation theory in r²SCAN, at Γ in one to three of its cells.", "known_error": "In our tests, mostly on vacancies, H and main-group guests in oxides and nitrides, a site's thermodynamic level in HSE06 moved by 0.05 eV in VASP at the same structures (root mean square), by 0.2 in a cell four times as large, and by 0.2 with 60% more starts, which moved a mean of six sites by 0.1. Most hardly moved, and a few by 1 eV or more. Those starts moved HSE06's vertical levels by 0.4 eV, and formation energies in both HSE06 and r²SCAN by 0.2, apart from two sites in Si₃N₄. Where we compared them, HSE06's gaps of such cells lay from about 1.5 eV under measured ones (SiO₂ and AlN) to about 1 over (Nb₂O₅), so whether a level near an edge is in a real film's gap isn't settled.", "check_against_measurements": "In HSE06, eleven vertical levels in amorphous oxides were 0.9 eV from measured absorption, photoemission and detrapping energies (root mean square), which misses our bar of 0.6, though an absorption also has the attraction that these leave out. The error in a change was 1.2 eV, against 2.1 for predicting none. HSE06's thermodynamic levels in two silicate glasses failed against redox potentials in melts: under 80% of pairs were in order, and changes were worse than predicting none. A melt compensates each charge and these cells don't, and the errors follow the defect's charge, by about 1 eV for each unit.", "definitions": "A level is the Fermi level at which two relaxed charges are equal in energy, whatever barrier lies between them. A vertical level keeps the atoms of its first charge, and has no attraction between electron and hole. Each method's edges are its own highest filled and lowest empty levels of the same cell with nothing added. They can be tail states, and they and the film's own traps can lie on the miscoordinated atoms that a fast quench leaves. U is the level at which a charge gains an electron less that at which it loses one. It is given only at sites where every carrier is on or beside the defect, and the spin on the Rh changes in both steps with no bond between anions made or broken, so its mean needn't be the difference of the mean levels. A carrier counts as spread if under about half of it lies in a sphere of 15 atoms' volume. So small a cell can't hold a shallow, hydrogen-like state. A state with no unpaired electron is spin-restricted. Each method has its own state of each charge, which is the lowest that it found, except that one with a spread carrier has to be 0.7 eV lower to count, and one with a carrier trapped elsewhere 0.5 eV. Charges that weren't tried can be lower, as the film itself can trap further carriers. A bond is any contact within 0.45 Å of the covalent radii's sum that no third atom bridges at over 80°. Formation energies have the Fermi level at the method's own valence edge, and exchange atoms with fcc Rh and fcc Al. They leave out what the glass itself gained, where undoing the defect shows a gain. If the Rh held all the change, its formal valence would be the charge plus 3. An atom's spin or share is that in its Voronoi cell.", "charges_tried": ["+1", "0", "−1", "−2"], "site": "4 of 6", "place_angstrom": [9.9, 3.07, 6.56], "bonds_of_the_Al_that_was_there_in_r2scan": "O at 1.70, O at 1.72, O at 1.73, O at 1.75 Å", "the_host_cells_atoms_by_number_of_bonds_in_r2scan": {"Al": {"4": 10, "5": 8, "6": 2}, "O": {"2": 2, "3": 54, "4": 13, "5": 1}, "Zr": {"5": 1, "6": 8, "7": 10, "8": 1}}, "structure_before_relaxing_made_from_the_r2scan_host": {"lattice_angstrom": [[10.825, 0.363, -0.146], [0.36, 10.8, 0.11], [-0.147, 0.114, 10.931]], "positions_angstrom": {"Al1": [8.62, 1.6, 8.9], "Al2": [7.58, 10.21, 0.3], "Al3": [7.28, 7.01, 9.49], "Al4": [2.55, 7.29, 1.94], "Al5": [4.23, 2.61, 1.33], "Al6": [7.4, 5.77, 1.21], "Al7": [0.47, 0.32, 7.69], "Al8": [0.63, 0.97, 4.49], "Al9": [3.41, 1.1, 4.15], "Al10": [5.43, 6.5, 3.53], "Al11": [4.3, 4.5, 7.26], "Al12": [2.96, 9.18, 3.81], "Al13": [6.0, 3.12, 3.83], "Al14": [-0.04, 1.85, 0.77], "Al15": [7.26, 8.46, 2.86], "Al16": [5.66, 9.37, 5.38], "Al17": [8.4, 4.58, 8.65], "Al18": [2.14, 2.72, 6.81], "Al19": [8.94, 8.15, 7.1], "O20": [10.21, 2.54, 4.97], "O21": [6.53, 9.32, 1.5], "O22": [3.67, 8.76, 9.24], "O23": [0.43, 10.71, 1.55], "O24": [4.21, 10.71, 0.08], "O25": [4.81, 0.51, 8.17], "O26": [4.79, 2.16, 4.75], "O27": [2.15, 1.82, 5.27], "O28": [8.53, 4.0, 7.0], "O29": [3.69, 6.69, 3.3], "O30": [4.61, 6.11, 6.29], "O31": [0.76, 6.1, 5.64], "O32": [2.18, 10.78, 3.63], "O33": [6.29, 4.76, 0.22], "O34": [-0.23, 4.74, 3.29], "O35": [3.4, 4.2, 1.33], "O36": [8.05, 9.9, 3.7], "O37": [4.32, 10.17, 4.61], "O38": [8.63, 4.89, 4.64], "O39": [10.26, 11.22, 3.91], "O40": [4.17, 5.38, 8.77], "O41": [3.5, 7.03, 0.4], "O42": [6.34, 9.62, 10.0], "O43": [1.32, 6.0, 1.52], "O44": [7.97, 8.26, 8.53], "O45": [9.11, 2.29, 1.45], "O46": [7.23, 1.41, 7.67], "O47": [8.36, 7.0, 5.92], "O48": [5.66, 8.69, 7.03], "O49": [9.15, 9.68, 1.04], "O50": [2.59, 8.17, 5.22], "O51": [3.8, 2.76, 7.63], "O52": [1.46, 5.86, 9.66], "O53": [1.82, 1.6, 0.18], "O54": [6.36, 6.85, 2.08], "O55": [3.65, 8.99, 2.11], "O56": [10.57, 7.65, 7.48], "O57": [10.7, 8.15, 10.39], "O58": [1.82, 1.35, 8.07], "O59": [0.53, 3.49, 7.22], "O60": [8.59, 10.71, 9.57], "O61": [8.31, 6.47, 10.85], "O62": [1.35, 8.34, 2.83], "O63": [5.57, 7.18, 9.95], "O64": [4.28, 2.88, 10.47], "O65": [8.04, 4.44, 2.07], "O66": [5.87, 3.84, 6.74], "O67": [10.41, 8.63, 4.76], "O68": [6.79, 1.08, 0.3], "O69": [8.05, 3.19, 9.64], "O70": [8.78, 9.86, 6.69], "O71": [3.44, 1.49, 2.39], "O72": [2.33, 7.25, 7.62], "O73": [7.53, 2.31, 4.31], "O74": [1.0, 10.54, 6.13], "O75": [5.95, 4.93, 4.22], "O76": [0.12, 3.72, 0.63], "O77": [2.59, 4.58, 6.71], "O78": [10.08, 1.5, 10.01], "O79": [9.78, 1.59, 7.48], "O80": [2.48, 4.45, 4.0], "O81": [8.9, 7.62, 2.83], "O82": [6.11, 8.03, 4.27], "O83": [0.55, 2.24, 2.78], "O84": [1.88, 9.37, 0.04], "O85": [9.94, 5.39, 8.88], "O86": [7.17, 5.76, 8.25], "O87": [0.75, 9.53, 8.53], "O88": [5.77, 2.88, 2.13], "O89": [6.55, 10.82, 5.9], "Zr90": [4.49, 7.41, 8.03], "Zr91": [0.79, 5.48, 7.75], "Zr92": [1.76, 7.99, 9.61], "Zr93": [8.18, 0.37, 4.97], "Zr94": [7.35, 2.85, 0.66], "Zr95": [2.52, 10.81, 1.46], "Zr96": [4.41, 5.19, -0.19], "Zr97": [9.41, 3.4, 3.21], "Zr98": [10.46, 10.26, 10.58], "Zr99": [5.48, 1.82, 6.74], "Zr100": [9.79, 6.57, 4.32], "Zr101": [1.53, 4.06, 2.33], "Zr102": [7.21, 5.27, 6.0], "Zr103": [2.76, 5.99, 5.14], "Zr104": [10.26, 9.55, 2.82], "Zr105": [10.56, 6.12, 10.76], "Zr106": [4.77, 8.91, 11.19], "Zr107": [3.39, 1.39, 9.45], "Zr108": [0.95, 8.51, 6.37], "Zr109": [7.04, 10.16, 8.16], "Rh110": [9.9, 3.07, 6.56]}}, "gap_in_hse06_ev": 5.17, "gap_in_r2scan_ev": 4.0, "levels": [{"charges": "+1/0", "above_valence_edge_in_hse06_ev": 1.41, "below_conduction_edge_in_hse06_ev": 3.76, "above_valence_edge_in_r2scan_ev": 0.89}, {"charges": "0/−1", "above_valence_edge_in_hse06_ev": 3.2, "below_conduction_edge_in_hse06_ev": 1.97, "above_valence_edge_in_r2scan_ev": 2.2}, {"charges": "−1/−2", "above_valence_edge_in_hse06_ev": 3.22, "below_conduction_edge_in_hse06_ev": 1.95, "above_valence_edge_in_r2scan_ev": 2.45}], "vertical_levels": [{"from_charge": "+1", "to_charge": "0", "above_valence_edge_in_hse06_ev": 2.34, "below_conduction_edge_in_hse06_ev": 2.84}, {"from_charge": "0", "to_charge": "+1", "above_valence_edge_in_hse06_ev": 0.51, "below_conduction_edge_in_hse06_ev": 4.66}, {"from_charge": "0", "to_charge": "−1", "above_valence_edge_in_hse06_ev": 4.84, "below_conduction_edge_in_hse06_ev": 0.33}, {"from_charge": "−1", "to_charge": "0", "above_valence_edge_in_hse06_ev": 1.02, "below_conduction_edge_in_hse06_ev": 4.15}, {"from_charge": "−1", "to_charge": "−2", "above_valence_edge_in_hse06_ev": 4.23, "below_conduction_edge_in_hse06_ev": 0.94}, {"from_charge": "−2", "to_charge": "−1", "above_valence_edge_in_hse06_ev": 2.21, "below_conduction_edge_in_hse06_ev": 2.96}], "u_by_charge_in_hse06_ev": {"0": 1.79, "−1": 0.01}, "gained_by_the_glass_itself_in_r2scan_ev": 0.07, "states_in_hse06": [{"charge": "+1", "unpaired_electrons": 1, "carriers": "on or beside the defect", "lowest_of_the_charges_tried_at_fermi_levels": "below 1.41 eV", "formation_energy_in_r2scan_ev": 6.64, "correction_included_in_hse06_ev": 0.28, "bonds_of_the_added_Rh": "O at 1.85, O at 1.86, O at 1.98, O at 1.99, O at 2.00, O at 2.23 Å", "atoms_with_most_spin": [{"atom": "Rh110", "spin": 0.63}, {"atom": "O20", "spin": 0.2, "from_the_added_atom_angstrom": 1.9, "bonds": "Al at 1.80, Rh at 1.85, Zr at 2.07 Å"}, {"atom": "O28", "spin": 0.11, "from_the_added_atom_angstrom": 1.9, "bonds": "Al at 1.74, Rh at 1.86, Zr at 2.04 Å"}], "other_minima": [{"uncorrected_energy_over_this_in_hse06_ev": 1.01, "unpaired_electrons": 3}], "unpaired_electrons_tried_in_either_method": [1, 3, 5], "starts": {"HSE06": 2, "r²SCAN": 15}, "largest_force_ev_per_angstrom": 0.015, "relaxed_positions_of_atoms_that_moved_over_0.15_angstrom": {"Al1": [8.61, 1.52, 8.68], "Al4": [2.56, 7.45, 1.88], "Al5": [4.39, 2.59, 1.36], "Al6": [7.58, 5.93, 1.5], "Al7": [0.31, 0.4, 7.87], "Al8": [0.79, 0.82, 4.76], "Al11": [4.17, 4.5, 7.44], "Al13": [6.15, 3.19, 3.91], "Al14": [0.23, 2.06, 0.7], "Al15": [7.32, 8.61, 2.98], "Al17": [8.3, 4.5, 8.77], "Al19": [8.81, 8.06, 7.17], "O20": [10.65, 2.7, 4.62], "O21": [6.62, 9.15, 1.49], "O23": [0.45, 10.91, 1.41], "O27": [2.3, 1.75, 5.34], "O28": [8.23, 3.93, 7.13], "O33": [6.62, 4.7, 0.01], "O34": [-0.23, 4.98, 3.12], "O35": [3.59, 4.23, 1.34], "O36": [8.25, 9.9, 3.74], "O38": [8.92, 4.79, 4.89], "O39": [10.29, 11.35, 4.09], "O40": [4.18, 5.43, 8.93], "O42": [6.29, 9.76, 10.06], "O43": [1.35, 6.18, 1.42], "O45": [9.35, 2.48, 1.23], "O52": [1.31, 5.92, 9.53], "O53": [1.88, 1.58, 0.02], "O54": [5.87, 6.41, 1.77], "O59": [0.23, 3.45, 7.01], "O61": [8.38, 6.56, 10.98], "O62": [1.37, 8.54, 2.75], "O64": [4.42, 2.73, 10.53], "O66": [5.73, 3.85, 6.79], "O67": [10.41, 8.59, 4.58], "O68": [6.92, 1.05, 0.64], "O69": [8.13, 3.0, 9.62], "O73": [7.69, 2.44, 4.74], "O76": [0.32, 3.88, 0.45], "O77": [2.43, 4.56, 6.86], "O78": [10.3, 1.26, 9.36], "O79": [9.56, 1.47, 6.98], "O81": [8.33, 7.14, 2.81], "O83": [0.79, 2.53, 2.43], "O88": [5.89, 2.94, 2.21], "Zr91": [0.6, 5.41, 7.7], "Zr93": [8.21, 0.33, 5.23], "Zr96": [4.75, 5.34, 0.0], "Zr97": [9.73, 3.55, 2.96], "Zr101": [1.72, 4.33, 2.22], "Zr102": [7.08, 5.29, 6.12], "Zr104": [10.38, 9.87, 2.82], "Rh110": [9.43, 3.17, 5.93]}}, {"charge": "0", "unpaired_electrons": 0, "carriers": "on or beside the defect", "lowest_of_the_charges_tried_at_fermi_levels": "above 1.41 eV and below 3.20 eV", "formation_energy_in_r2scan_ev": 7.53, "bonds_of_the_added_Rh": "O at 1.91, O at 1.95, O at 2.00, O at 2.01, O at 2.06, O at 2.27 Å", "other_minima": [{"uncorrected_energy_over_this_in_hse06_ev": 0.57, "unpaired_electrons": 2}], "unpaired_electrons_tried_in_either_method": [0, 2, 4], "starts": {"HSE06": 2, "r²SCAN": 20}, "largest_force_ev_per_angstrom": 0.02, "relaxed_positions_of_atoms_that_moved_over_0.15_angstrom": {"Al1": [8.62, 1.57, 8.72], "Al4": [2.56, 7.44, 1.87], "Al5": [4.4, 2.58, 1.36], "Al6": [7.58, 5.89, 1.5], "Al7": [0.33, 0.42, 7.89], "Al8": [0.8, 0.82, 4.78], "Al11": [4.17, 4.51, 7.43], "Al13": [6.16, 3.18, 3.91], "Al14": [0.17, 2.02, 0.49], "Al15": [7.33, 8.6, 2.99], "Al17": [8.29, 4.51, 8.74], "Al19": [8.82, 8.06, 7.16], "O20": [10.77, 2.72, 4.55], "O21": [6.61, 9.14, 1.5], "O23": [0.45, 10.83, 1.46], "O27": [2.35, 1.71, 5.38], "O28": [8.19, 3.9, 7.14], "O30": [4.47, 6.09, 6.37], "O33": [6.62, 4.71, 0.05], "O34": [-0.2, 4.94, 3.08], "O35": [3.6, 4.22, 1.31], "O36": [8.24, 9.9, 3.75], "O38": [8.94, 4.77, 4.89], "O39": [10.3, 11.31, 4.13], "O40": [4.18, 5.44, 8.93], "O42": [6.32, 9.76, 10.06], "O43": [1.37, 6.15, 1.39], "O45": [9.36, 2.43, 1.2], "O52": [1.31, 5.93, 9.5], "O53": [1.92, 1.56, 0.0], "O54": [5.89, 6.4, 1.78], "O59": [0.26, 3.45, 7.02], "O61": [8.38, 6.55, 10.98], "O62": [1.37, 8.49, 2.77], "O64": [4.45, 2.72, 10.54], "O65": [8.08, 4.36, 2.19], "O66": [5.69, 3.86, 6.76], "O67": [10.41, 8.55, 4.58], "O68": [6.93, 1.04, 0.65], "O69": [8.1, 3.04, 9.64], "O73": [7.66, 2.41, 4.74], "O74": [1.06, 10.5, 6.29], "O76": [0.31, 3.86, 0.34], "O77": [2.45, 4.56, 6.84], "O78": [10.3, 1.43, 9.6], "O79": [9.6, 1.46, 7.11], "O81": [8.34, 7.12, 2.8], "O83": [0.81, 2.49, 2.3], "O85": [9.78, 5.42, 8.85], "O88": [5.89, 2.93, 2.21], "Zr91": [0.58, 5.38, 7.68], "Zr93": [8.22, 0.36, 5.23], "Zr96": [4.76, 5.35, 0.0], "Zr97": [9.79, 3.46, 2.96], "Zr101": [1.71, 4.29, 2.17], "Zr104": [10.38, 9.84, 2.84], "Rh110": [9.45, 3.13, 5.93]}}, {"charge": "−1", "unpaired_electrons": 1, "carriers": "on or beside the defect", "lowest_of_the_charges_tried_at_fermi_levels": "above 3.20 eV and below 3.22 eV", "formation_energy_in_r2scan_ev": 9.73, "correction_included_in_hse06_ev": -0.01, "bonds_of_the_added_Rh": "O at 1.90, O at 1.93, O at 2.03, O at 2.03 Å", "atoms_with_most_spin": [{"atom": "Rh110", "spin": 0.75}, {"atom": "O28", "spin": 0.11, "from_the_added_atom_angstrom": 1.9, "bonds": "Al at 1.79, Rh at 1.90, Zr at 2.04 Å"}], "other_minima": [{"uncorrected_energy_over_this_in_hse06_ev": 0.14, "unpaired_electrons": 1}], "unpaired_electrons_tried_in_either_method": [1, 3], "starts": {"HSE06": 2, "r²SCAN": 16}, "largest_force_ev_per_angstrom": 0.022, "relaxed_positions_of_atoms_that_moved_over_0.15_angstrom": {"Al1": [8.73, 1.54, 8.69], "Al2": [7.59, 10.16, 0.5], "Al3": [7.48, 6.86, 9.74], "Al6": [7.7, 6.05, 1.78], "Al8": [0.74, 0.99, 4.76], "Al10": [5.34, 6.5, 3.4], "Al11": [4.22, 4.47, 7.49], "Al14": [0.06, 2.0, 0.59], "Al15": [7.35, 8.67, 3.15], "Al17": [7.66, 4.5, 8.91], "Al18": [2.09, 2.63, 6.96], "Al19": [8.77, 8.02, 7.2], "O20": [10.73, 2.96, 4.84], "O21": [6.6, 9.11, 1.63], "O22": [3.76, 8.57, 9.27], "O27": [2.31, 1.75, 5.41], "O28": [8.25, 4.28, 7.23], "O30": [4.62, 6.04, 6.43], "O33": [6.68, 4.63, -0.45], "O34": [-0.38, 4.83, 3.24], "O36": [8.32, 9.96, 3.83], "O38": [8.54, 4.73, 4.77], "O39": [10.26, 11.58, 4.08], "O40": [4.07, 5.38, 9.02], "O42": [6.34, 9.71, 10.14], "O43": [1.2, 6.19, 1.51], "O44": [7.88, 8.2, 8.67], "O45": [9.22, 2.38, 1.28], "O46": [7.25, 1.31, 7.41], "O47": [8.15, 7.01, 5.91], "O49": [9.23, 9.69, 1.19], "O51": [3.73, 2.73, 7.8], "O52": [1.08, 5.89, 9.54], "O54": [5.92, 6.27, 1.77], "O56": [10.4, 7.45, 7.27], "O58": [1.82, 1.17, 8.09], "O59": [0.57, 3.41, 7.57], "O61": [8.33, 6.91, 11.35], "O62": [1.39, 8.57, 2.8], "O63": [5.7, 7.18, 10.15], "O64": [4.41, 2.74, 10.54], "O66": [5.77, 3.76, 6.9], "O67": [10.42, 8.56, 4.59], "O68": [6.86, 1.0, 0.71], "O69": [7.93, 2.88, 9.54], "O70": [8.65, 9.71, 6.77], "O76": [0.17, 3.87, 0.41], "O78": [10.23, 1.47, 9.79], "O79": [9.66, 1.28, 7.15], "O81": [8.3, 7.15, 3.08], "O83": [0.6, 2.45, 2.45], "O85": [8.92, 5.68, 9.35], "O86": [6.65, 5.97, 8.16], "O87": [0.8, 9.37, 8.41], "O88": [5.74, 3.11, 2.06], "Zr90": [4.8, 7.26, 8.18], "Zr91": [0.85, 5.42, 7.62], "Zr93": [8.22, 0.53, 5.39], "Zr96": [4.78, 5.29, 0.04], "Zr100": [9.74, 6.46, 4.5], "Zr101": [1.49, 4.27, 2.23], "Zr102": [6.93, 5.37, 6.1], "Zr104": [10.34, 9.93, 2.94], "Zr105": [10.34, 6.26, 10.77], "Rh110": [9.81, 4.0, 6.18]}}, {"charge": "−2", "unpaired_electrons": 0, "carriers": "on or beside the defect", "lowest_of_the_charges_tried_at_fermi_levels": "above 3.22 eV", "formation_energy_in_r2scan_ev": 12.18, "correction_included_in_hse06_ev": 0.2, "bonds_of_the_added_Rh": "O at 1.99, O at 2.01, O at 2.03, O at 2.06 Å", "unpaired_electrons_tried_in_either_method": [0, 2, 4], "starts": {"HSE06": 1, "r²SCAN": 14}, "largest_force_ev_per_angstrom": 0.03, "relaxed_positions_of_atoms_that_moved_over_0.15_angstrom": {"Al1": [8.74, 1.56, 8.68], "Al2": [7.59, 10.16, 0.55], "Al3": [7.48, 6.88, 9.76], "Al6": [7.72, 6.06, 1.8], "Al8": [0.76, 0.99, 4.77], "Al11": [4.19, 4.47, 7.51], "Al14": [0.07, 2.03, 0.58], "Al15": [7.36, 8.66, 3.18], "Al17": [7.66, 4.51, 8.92], "Al18": [2.08, 2.62, 6.98], "Al19": [8.76, 8.03, 7.19], "O20": [10.81, 2.97, 4.77], "O21": [6.59, 9.11, 1.67], "O22": [3.75, 8.57, 9.29], "O27": [2.35, 1.73, 5.44], "O28": [8.23, 4.3, 7.26], "O30": [4.61, 6.04, 6.45], "O31": [0.9, 6.18, 5.54], "O33": [6.68, 4.63, -0.44], "O34": [-0.36, 4.83, 3.24], "O36": [8.31, 9.96, 3.85], "O38": [8.53, 4.72, 4.76], "O39": [10.27, 11.57, 4.1], "O40": [4.07, 5.39, 9.04], "O42": [6.36, 9.72, 10.17], "O43": [1.22, 6.2, 1.5], "O44": [7.89, 8.22, 8.68], "O45": [9.24, 2.38, 1.29], "O46": [7.25, 1.33, 7.42], "O47": [8.13, 7.02, 5.92], "O49": [9.23, 9.69, 1.2], "O51": [3.71, 2.73, 7.82], "O52": [1.04, 5.9, 9.5], "O54": [5.93, 6.27, 1.78], "O56": [10.39, 7.48, 7.24], "O57": [10.65, 8.26, 10.29], "O58": [1.84, 1.14, 8.1], "O59": [0.57, 3.36, 7.63], "O61": [8.32, 6.92, 11.37], "O62": [1.41, 8.57, 2.81], "O63": [5.7, 7.2, 10.17], "O64": [4.42, 2.73, 10.55], "O66": [5.74, 3.77, 6.92], "O67": [10.43, 8.57, 4.6], "O68": [6.88, 1.01, 0.74], "O69": [7.94, 2.89, 9.56], "O70": [8.63, 9.72, 6.78], "O76": [0.18, 3.89, 0.39], "O78": [10.24, 1.48, 9.8], "O79": [9.67, 1.28, 7.14], "O81": [8.3, 7.14, 3.1], "O83": [0.64, 2.46, 2.39], "O85": [8.91, 5.71, 9.37], "O86": [6.63, 6.0, 8.18], "O87": [0.78, 9.38, 8.42], "O88": [5.75, 3.12, 2.07], "Zr90": [4.8, 7.26, 8.19], "Zr91": [0.78, 5.37, 7.57], "Zr93": [8.22, 0.55, 5.4], "Zr96": [4.79, 5.3, 0.06], "Zr97": [9.52, 3.31, 3.18], "Zr100": [9.76, 6.42, 4.57], "Zr101": [1.49, 4.28, 2.24], "Zr102": [6.97, 5.34, 6.14], "Zr104": [10.34, 9.92, 2.96], "Zr105": [10.34, 6.26, 10.76], "Rh110": [9.86, 4.08, 6.15]}}]}